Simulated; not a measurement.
{"formula": "Cu2Zn3", "space_group": "Fdd2", "property": "Bader charges", "method": {"name": "r²SCAN, with Bader's analysis of the density", "program": "our DFT code", "known_error": "In our tests on over 100 crystals, our DFT code's and VASP's mean charges of an element differed by 0.01 e in the median, and by about 0.3 e at most, in perchlorates, where our DFT code's match a calculation with all the electrons."}, "notes": ["A Bader charge is not an oxidation state: in a salt it's usually smaller, and in an alloy it also counts how the atoms share the space.", "Our own script averages the atoms' charges, and gives any maximum of the density on a bond between two like atoms of a non-metal or metalloid to those atoms.", "Electrons between the atoms, as in an electride, count as an atom's unless the density has a maximum there."], "values": {"mean_charges_e": {"Cu": -0.17, "Zn": 0.11}, "mean_basin_volumes_Å3": {"Cu": 12.9, "Zn": 12.7}}, "structure": {"cell": {"a": 8.758, "b": 12.385, "c": 4.715}, "sites": [["Cu", "16b", 0.0267, 0.2009, 0], ["Zn", "8a", 0, 0, 0.0525], ["Zn", "16b", 0.0451, 0.1015, 0.5351]], "relaxed_in": "r²SCAN", "starting_structure": "a calculated one from the Alexandria database"}, "ground_state": {"method": "r²SCAN", "program": "our DFT code", "energy_above_hull_meV_per_atom": 59, "magnetic_order": "none"}, "run_times": {"this_property": ["Our DFT code, r²SCAN single point with Bader charges (10 atoms, 768 k-points): 58 s on 4 vCPUs (AMD EPYC)."]}}